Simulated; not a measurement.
{"formula": "Na2ZrSe3", "space_group": "C2/m", "property": "Seebeck coefficient against doping and temperature", "of": {"carriers": "holes"}, "method": {"name": "Boltzmann equation at a constant relaxation time, on r²SCAN's bands with spin–orbit coupling", "program": "The DFT code and BoltzTraP2 26.3.1", "known_error": "In our only tests with gaps over 1 eV in r²SCAN, on three oxides and TiCoSb, whose gaps reach 2.2 eV, it fell short of all 14 measured coefficients, typically by a third."}, "notes": ["BoltzTraP2 interpolated the bands from 252 k-points that symmetry leaves distinct, and misses further points near the edges by about 2 meV.", "Each mass is that of one parabolic band with as many holes and the same conductivity or Seebeck coefficient.", "The values without an axis are for grains of all orientations side by side. In so low a symmetry the axes are the conductivity's principal ones, which are found anew at each doping and temperature.", "While one sign of carrier conducts, the coefficient depends on how the relaxation time changes with energy, and not on its length. The second set of values has scattering in proportion to the density of states, which in doped crystals missed measurements by more, nearly always falling short, and sometimes had the wrong sign.", "The highest power factor is sought among the dopings of 10¹⁷ to 10²¹ per cm³ that give the coefficient the carriers' own sign, and leave the Fermi level within 0.5 eV of the gap.", "Doping only moves the Fermi level in the static crystal's bands, which is crude at 10²¹ per cm³. Phonon drag and polarons are left out, and whether the crystal can be so doped or so heated isn't calculated.", "The remaining notes are on the crystal's structure and ground state.", "The gap in r²SCAN is typically 20 to 30% too narrow, by our tests."], "caution": "Some of these results are doubtful; see the notes after them.", "structure": {"cell": {"a": 6.955, "b": 12.061, "c": 7.247, "beta": 108.88}, "sites": [["Na", "2a", 0, 0, 0], ["Na", "2d", 0, 0.5, 0.5], ["Na", "4g", 0, 0.3425, 0], ["Zr", "4h", 0, 0.1686, 0.5], ["Se", "4i", 0.2157, 0, 0.7238], ["Se", "8j", 0.244, 0.1801, 0.2747]], "relaxed_in": "r²SCAN", "starting_structure": "a measured one from the Crystallography Open Database"}, "values": {"net_doping_per_cm3": [1e+18, 1e+19, 1e+20, 1e+21], "seebeck_coefficient_microvolt_per_K": {"300 K": [468, 276, 122, 51], "600 K": [596, 400, 219, 98], "900 K": [676, 479, 289, 135]}, "seebeck_coefficient_with_scattering_by_density_of_states_microvolt_per_K": {"300 K": [390, 200, 48, 2], "600 K": [499, 302, 122, 16], "900 K": [571, 374, 184, 43]}, "seebeck_coefficient_by_axis_microvolt_per_K": {"best conducting": {"300 K": [467, 275, 119, 48], "600 K": [589, 392, 211, 93], "900 K": [668, 470, 280, 128]}, "second": {"300 K": [466, 274, 119, 41], "600 K": [588, 392, 210, 93], "900 K": [669, 471, 282, 133]}, "third": {"300 K": [493, 303, 173, 76], "600 K": [674, 478, 294, 122], "900 K": [737, 539, 344, 155]}}, "conductivity_over_relaxation_time_1e18_per_ohm_m_s": {"300 K": [0.043, 0.42, 3.4, 20], "600 K": [0.031, 0.3, 2.7, 18], "900 K": [0.023, 0.23, 2.2, 16]}, "conductivity_over_relaxation_time_by_axis_1e18_per_ohm_m_s": {"best conducting": {"300 K": [0.068, 0.66, 5.4, 27], "600 K": [0.046, 0.46, 4.1, 25], "900 K": [0.034, 0.34, 3.2, 23]}, "second": {"300 K": [0.055, 0.53, 4.3, 21], "600 K": [0.038, 0.37, 3.3, 20], "900 K": [0.027, 0.27, 2.6, 18]}, "third": {"300 K": [0.007, 0.069, 0.65, 11], "600 K": [0.0078, 0.079, 0.81, 9.7], "900 K": [0.0083, 0.083, 0.84, 8.5]}}, "undoped_seebeck_coefficient_microvolt_per_K": {"900 K": 194}, "undoped_seebeck_coefficient_with_scattering_by_density_of_states_microvolt_per_K": {"900 K": 475}, "undoped_seebeck_coefficient_by_axis_microvolt_per_K": {"best conducting": {"900 K": 228}, "second": {"900 K": 296}, "third": {"900 K": -128}}, "undoped_conductivity_over_relaxation_time_1e18_per_ohm_m_s": {"900 K": 0.00043}, "undoped_conductivity_over_relaxation_time_by_axis_1e18_per_ohm_m_s": {"best conducting": {"900 K": 0.00061}, "second": {"900 K": 0.00047}, "third": {"900 K": 0.00021}}, "undoped_carriers_of_each_sign_per_cm3": {"900 K": 1.1e+16}, "fermi_level_below_the_valence_band_top_eV": {"300 K": [-0.08, -0.01, 0.07, 0.24], "600 K": [-0.22, -0.1, 0.03, 0.22], "900 K": [-0.41, -0.23, -0.04, 0.19]}, "conductivity_mass_in_electron_masses": {"300 K": [0.65, 0.67, 0.82, 1.4], "600 K": [0.92, 0.93, 1.0, 1.5], "900 K": [1.2, 1.2, 1.3, 1.7]}, "seebeck_mass_in_electron_masses": {"300 K": [0.82, 0.84, 0.99, 1.7], "600 K": [1.1, 1.1, 1.2, 1.8], "900 K": [1.4, 1.4, 1.4, 1.7]}, "highest_power_factor_over_relaxation_time_1e10_W_per_m_K2_s": {"300 K": 5.2, "600 K": 18, "900 K": 30}, "doping_at_that_power_factor_per_cm3": {"300 K": 2e+20, "600 K": 1e+21, "900 K": 9e+20}, "seebeck_coefficient_at_that_power_factor_microvolt_per_K": {"300 K": 103, "600 K": 100, "900 K": 141}, "gap_of_these_bands_eV": 1.58}, "ground_state": {"method": "r²SCAN", "program": "dft", "energy_above_hull_meV_per_atom": 0, "magnetic_order": "none"}, "notes_on_the_results": {"notes": ["The bands have a gap of 1.58 eV, against a gap of 1.69 eV without spin–orbit coupling.", "Within 0.3 eV of their top, the valence bands have maxima at Γ (one valley) and at Γ (one valley, 0.12 eV lower).", "The undoped values hang on the gap, and the coefficient above all on the assumption that electrons and holes have the same relaxation time. At 900 K they hold only for a perfect crystal, since a real one's defects can outnumber so few carriers. At 900 K the coefficient can be tens of μV/K off, since the sums count no state over 18 kT from the Fermi level. At 300 and 600 K the gap is too wide for the sums to give them."]}, "run_times": {"this_property": ["r²SCAN+SOC single point with band energies, 3 runs (12 atoms, 36 k-points): from 22 s (bands at 50 k-points) to 67 s (bands at 196 k-points) on 16 vCPUs (AMD EPYC), summing to 1.9 min.", "BoltzTraP2, band interpolation and Boltzmann transport (12 atoms, 12 bands, 252 irreducible k-points): 5 s on 4 vCPUs (AMD EPYC).", "BoltzTraP2, band interpolation and search for valleys (12 atoms, 12 bands, 252 irreducible k-points): 3 s on 4 vCPUs (AMD EPYC).", "Together these used 30 vCPU-minutes."]}}